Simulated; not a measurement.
{"formula": "CrAg8", "space_group": "I4/mmm", "property": "electric field gradients and quadrupole couplings", "method": {"name": "r²SCAN", "program": "dft", "known_error": "In our tests on 74 crystals, none a known magnet or with a U, 83 quadrupole couplings lay typically 10% from the measured ones, but small ones can be far off, and in four salts with nearly degenerate d orbitals Fe's Mössbauer splittings were mostly 1.6 to 3 times too large."}, "notes": ["The gradients are for atoms at rest. Vzz is the tensor's principal value of largest size. A coupling is the size of eQVzz/h, for the isotope's tabulated quadrupole moment Q (Stone, IAEA, INDC(NDS)-0833, 2021). A site's number counts its element's sites in the structure's order.", "The gradients are those of the magnetic state, whose order, uneven filling of the orbitals or slight distortion can give a site a gradient or an asymmetry that the structure's symmetry forbids. Where it makes a site's atoms differ, the largest is given. An NQR line leaves out the hyperfine field of that order, which would split it.", "The remaining notes are on the crystal's structure and ground state.", "r²SCAN puts the magnetic metals Cr, Fe and Co too low in energy beside many of their compounds, so one that has been made can seem unstable, most of all where that element is among its competing phases.", "r²SCAN can give a metal moments that are too large, or that the real one lacks, and can choose the wrong order."], "caution": "Some of these results are doubtful; see the notes after them.", "structure": {"cell": {"a": 8.701, "c": 4.094}, "sites": [["Cr", "2a", 0, 0, 0], ["Ag", "8h", 0.3341, 0.3341, 0], ["Ag", "8i", 0.3325, 0, 0]], "relaxed_in": "r²SCAN", "starting_structure": "a calculated one from the Alexandria database"}, "values": {"sites": {"Cr": {"Vzz_1e21_V_per_m2": -0.36, "asymmetry": 0.0, "Vzz_axis": "along c", "isotope": "53Cr", "quadrupole_coupling_size_MHz": 1.31, "highest_NQR_line_MHz": 0.657}, "Ag1": {"Vzz_1e21_V_per_m2": 0.63, "asymmetry": 0.91}, "Ag2": {"Vzz_1e21_V_per_m2": 0.67, "asymmetry": 0.05}}}, "ground_state": {"method": "r²SCAN", "program": "dft", "energy_above_hull_meV_per_atom": 74, "magnetic_order": "ferromagnetic"}, "notes_on_the_results": {"notes": ["At Cr, a coarser mesh of k-points changes the gradient by 18%.", "By Löwdin's projections, Cr's d orbitals hold 5.01 electrons, and dxy + dx²−y² − (dxz + dyz)/2 − dz² is −0.01, with z along the axis of Vzz. These counts move charge from anions to cations, so they compare only between sites with like neighbours, and to about 0.03 electron. A positive imbalance makes Vzz more positive, but uneven p orbitals, which aren't counted, often outweigh it.", "At Ag1 and Ag2, a coarser mesh of k-points may change the gradient by up to a quarter, or by 0.04 × 10²¹ V/m² where it is small.", "Where the asymmetry is near 1, Vzz's sign and axis say little."]}, "run_times": {"this_property": ["r²SCAN single point with electric field gradients, 2 runs (9 atoms, spin-polarised): 60 s (1,296 k-points) and 92 s (2,560 k-points) on 16 vCPUs (Intel Xeon).", "r²SCAN single point (9 atoms, 648 k-points, spin-polarised): 2.5 min on 4 vCPUs (Intel Xeon).", "Together these used 51 vCPU-minutes."]}}